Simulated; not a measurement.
{"step": "CH4* → CH3* + H*", "face": "NiSi₂(111)", "about": "Part of a network of reactions for the thermal atomic layer deposition of NiSi2 on itself. The slab was cut from the crystal at rev-vdW-DF2's lattice (a = 5.437 Å), and is 10.9 Å thick, with its lowest 50% of atoms held and Si outermost. In rev-vdW-DF2 it had the lowest surface energy of 18 endings of 9 low-index faces that aren't polar, each in its smallest cell, at chemical potentials midway between those of the film's equilibria with its two neighbouring solids. In rev-vdW-DF2's tests of this slab with Cl, CO and an adatom, a finer k-mesh than the energies' moved an energy of adsorption by up to 0.02 eV (2.5%), a wider cell (where the site was the same) by 0.009 eV (1.1%), and more held layers by 0.01 eV (1.2%), where the percentages are of those energies' mean size.", "method": "Plane-wave PAW DFT in our DFT code. rev-vdW-DF2 made the structures and vibrations, from starts that learned potentials proposed, and r²SCAN+rVV10, optB88-vdW and RPBE are single points on those structures. optB88-vdW is close kin to rev-vdW-DF2, so their agreement shows little, and RPBE has no dispersion, so it binds large fragments too weakly. A star marks what is adsorbed. Each fragment is alone in its cell on a clean face, where a film that grows is crowded and rough. Energies are electronic, with no zero-point energy unless they say so. The slab is Ni36Si72, with its lowest 54 atoms held, in a cell of 1.15 nm² by 27.5 Å, with a dipole correction. Its k-mesh is 2×2 shifted for structures and 3×3 shifted for energies, which are extrapolated from a Gaussian smearing of 0.2 eV. Each energy had a search for lower electronic states. rev-vdW-DF2's also tested for a magnet, and the other methods have spin only where it found one. Wavenumbers are with the slab held still, so by the reduced mass the stretch of a bond to one of its atoms is too low, by up to about half where that atom is much the lighter. Reactants and products are each at their lowest found, and apart, from runs that aren't among those timed here. Free molecules and solids were relaxed in rev-vdW-DF2 too, in cells and meshes of their own, and each method has one cutoff for them and the slab. Atoms count as bonded within 1.22 times the sum of their covalent radii plus 0.1 Å, and hollows of different stacking aren't told apart.", "search": "The learned potential PET-MAD began 18 scans and 40 guesses with the bonds half made, and refined the lowest, which it also tried at 24 other places. Another learned potential climbed from 32 copies of the lowest tops. DFT tried 2 of the lowest paths, and a lower one may exist. Moves between sites and conformers are taken to be faster than the step. One calculator jumped between all these structures, which is the likely cause of any warning on its trajectory's energy.", "known_errors": ["Against 15 barriers of small molecules on Ru, Rh, Ir and NiAl, derived from measurements (three are those of functionals that match molecular beams, one of them RPBE), the mean absolute error was 0.41 eV (46% of the mean size) in rev-vdW-DF2, 0.50 (55%) in r²SCAN+rVV10, 0.35 (39%) in optB88-vdW and 0.16 (18%) in RPBE. On average rev-vdW-DF2 put the 7 from the gas 0.56 eV (77%) too low, the 5 splittings on the surface 0.29 eV (31%) too low and the 3 recombinations 0.28 eV (22%) too high. In rev-vdW-DF2, 29 differences between them of over 0.2 eV (0.87 on average) were 58% off, and 86% had the right sign. So rev-vdW-DF2 missed our pass mark (0.2 eV and 25%, with differences under 50% off and 85% right in sign). RPBE met it. Trends between faces are barely tested. No measured case had a halogen, a precursor or a large ligand, or was on Mo or a silicide.", "A random 162 steps were searched again on PET-MAD alone, about three times as hard and from another seed. In rev-vdW-DF2 its top was over 0.1 eV lower (about 14% of a typical barrier) in 24, and that much higher in 11. Only 10 of the lower ones were converged saddles that lead to the products, and those were at most 0.5 eV lower.", "As a test of the program alone, VASP made r²SCAN+rVV10 single points on the same structures for 1099 steps of smaller fragments without spin. Its barriers differed from our DFT code's by a mean 0.004 eV (0.6% of their mean size), and by at most 0.03."], "outcome": "The top is a saddle that was converged on DFT's forces, with a negative curvature along its mode. DFT relaxations from its two sides gave the structures before and after it. Those could stop at 0.05 eV/Å, so either may be a shelf and no true minimum.", "top_above_the_reactants_eV": {"rev-vdW-DF2": 1.62, "r²SCAN+rVV10": 1.58, "optB88-vdW": 1.72, "RPBE": 1.86, "range": "0.28 eV, 17% of their mean size (0.14 eV without RPBE)"}, "top_above_the_free_molecule_eV": {"rev-vdW-DF2": 1.5, "r²SCAN+rVV10": 1.46, "optB88-vdW": 1.56, "RPBE": 1.91, "range": "0.45 eV, 28% of their mean size (0.10 eV without RPBE)", "signs": "agree"}, "reaction_energy_eV": {"rev-vdW-DF2": -0.41, "r²SCAN+rVV10": -0.65, "optB88-vdW": -0.42, "RPBE": -0.19, "range": "0.46 eV, 110% of their mean size (0.24 eV without RPBE)", "signs": "agree"}, "rates": {"about": "By transition-state theory, at kT/h over the highest in free energy of the top and the two sides, with no tunnelling, diffusion or count of equivalent paths. Where two fragments meet, a constant is per site, and is to be multiplied by both coverages. The adsorbate's atoms vibrate harmonically on a rigid slab, with imaginary modes and those under 50 cm⁻¹ raised to that, which understates the entropy of what is loosely bound.", "°C": [200, 300, 400], "forward": {"rev-vdW-DF2_zero_point_change_to_the_top_eV": -0.12, "rev-vdW-DF2_prefactor_over_the_top_at_300_°C_per_s": "2.6e+10", "log10_rate_constant_per_s": {"rev-vdW-DF2": [-5.5, -2.8, -0.8], "r²SCAN+rVV10": [-5.1, -2.4, -0.5], "optB88-vdW": [-6.5, -3.6, -1.5], "RPBE": [-8.0, -4.8, -2.6], "range": [2.9, 2.4, 2.1], "range_without_RPBE": [1.4, 1.2, 1.0]}}, "backward": {"rev-vdW-DF2_zero_point_change_to_the_top_eV": -0.07, "rev-vdW-DF2_prefactor_over_the_top_at_300_°C_per_s": "2.7e+13", "log10_rate_constant_per_s": {"rev-vdW-DF2": [-7.6, -3.9, -1.2], "r²SCAN+rVV10": [-9.7, -5.6, -2.8], "optB88-vdW": [-8.6, -4.7, -2.0], "RPBE": [-7.8, -4.0, -1.4], "range": [2.1, 1.7, 1.6], "range_without_RPBE": [2.1, 1.7, 1.6]}}, "from_the_gas": {"about": "Of an ideal gas that is trapped at every collision, and then either leaves or takes this step, on 15 sites a nm².", "collisions_per_site_and_s_at_10_Pa": [20000.0, 18000.0, 17000.0], "log10_chance_per_collision": {"rev-vdW-DF2": [-16.8, -14.1, -12.1], "r²SCAN+rVV10": [-16.3, -13.7, -11.8], "optB88-vdW": [-17.4, -14.6, -12.5], "RPBE": [-21.2, -17.7, -15.2], "range": [4.9, 4.0, 3.4], "range_without_RPBE": [1.1, 0.9, 0.7]}}}, "in_rev-vdW-DF2": {"apart": {"CH4*": "no bond to the slab", "CH3*": "C to 1 Si", "H*": "H to 1 Si"}, "along_the_path": {"before": {"eV_against_the_top_on_the_structures_mesh": -1.61, "parting_C1–H5_Å": 1.1, "bonded": "no bond to the slab"}, "top": {"eV_against_the_top_on_the_structures_mesh": 0.0, "parting_C1–H5_Å": 1.42, "bonded": "C to 1 Si; H to 1 Si"}, "after": {"eV_against_the_top_on_the_structures_mesh": -1.25, "parting_C1–H5_Å": 2.44, "bonded": "C to 1 Si; H to 1 Ni and 1 Si"}}, "at_the_top": {"bonds_to_the_slab_Å": {"C1–Si(s)": [2.16], "H5–Si(s)": [1.69]}, "own_bonds_Å": {"C1–H2": 1.1, "C1–H3": 1.1, "C1–H4": 1.1}, "bader_charge_e": -0.3, "bader_charges_e": {"C1": -0.41, "H2": 0.06, "H3": 0.07, "H4": 0.06, "H5": -0.07}, "work_function_eV": {"clean": 4.74, "with_it": 4.33}, "largest_move_of_a_slab_atom_Å": 0.08, "wavenumbers_cm-1": "1268i 41 117 149 385 474 818 937 1136 1369 1397 1524 2917 3002 3044", "structure_Å": "C1 0.00 0.00 2.07; H2 0.89 -0.48 2.51; H3 0.04 1.08 2.29; H4 -0.94 -0.41 2.47; H5 0.02 -0.90 0.97; Si(s) 0.02 0.45 -0.04"}}, "notes": ["No barrier was sought between the gas and its adsorbed state."], "run_times": ["a search for a fragment's poses with the learned potential PET-MAD (113 atoms): 206 s on 16 vCPUs (AMD EPYC).", "a search for a step's saddles with the learned potential PET-MAD (113 atoms): 2,948 s on 16 vCPUs (AMD EPYC).", "rev-vdW-DF2 search for a saddle and its ends in our DFT code, with the learned potential PET-MAD choosing the steps (113 atoms): 1,432 s on 16 vCPUs (AMD EPYC).", "rev-vdW-DF2 relaxation of a slab in our DFT code (108 atoms): 33 s on 16 vCPUs (AMD EPYC).", "rev-vdW-DF2 single point on a slab in our DFT code, with a search for lower electronic states, 3 runs (108 to 113 atoms): 26 to 639 s each on 16 vCPUs (AMD EPYC).", "r²SCAN+rVV10 single point on a slab in our DFT code, with a search for lower electronic states, 2 runs (108 to 113 atoms): 128 to 225 s each on 16 vCPUs (AMD EPYC).", "optB88-vdW single point on a slab in our DFT code, with a search for lower electronic states, 2 runs (108 to 113 atoms): 47 to 95 s each on 16 vCPUs (AMD EPYC).", "RPBE single point on a slab in our DFT code, with a search for lower electronic states, 2 runs (108 to 113 atoms): 38 to 45 s each on 16 vCPUs (AMD EPYC).", "searches for saddles and their ends with a learned potential, and not DFT (113 atoms): 22 s on one shared H100.", "rev-vdW-DF2 force constants of an adsorbate by finite differences in our DFT code (113 atoms): 586 s on 16 vCPUs (AMD EPYC)."]}